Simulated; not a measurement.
{"formula": "TaN", "space_group": "Fm-3m", "property": "dilute substitutional solute", "of": {"solute": "Nb", "on_the_site_of": "Ta"}, "method": {"name": "r²SCAN supercell, relaxed in a fixed cell and corrected for its strain", "program": "dft", "known_error": "In pure non-magnetic metals, plain r²SCAN missed 22 measured heats of solution by 0.13 eV on average and up to 0.5, 32 changes of volume by 0.6 Å³ and up to 3.8, with transition metals' the worst, and 18 bindings with a vacancy by 0.07 eV and up to 0.2, and all three heats at saturation were 0.3 to 0.7 eV too high; no compound was checked."}, "notes": ["One atom of Nb took the place of one of Ta in a supercell of 54 atoms that repeats every 9.3 Å, and the atoms were relaxed in the fixed cell.", "No site between the atoms was calculated. Each relaxation kept its starting symmetry, so a lower form with less would have been missed. Zero-point motion and the entropy of vibrations are left out.", "The values leave out spin–orbit coupling."], "caution": "Some of these results are doubtful; see the notes after them.", "values": {"replaces": "Ta", "heat_of_solution_from_its_element_eV": -1.08, "chemical_potential_of_the_replaced_atom_for_that_heat_from_its_element_eV": -0.6, "heat_of_solution_at_saturation_eV": 0.17, "change_of_volume_Å3_per_solute_atom": 0.6, "strongest_binding_with_a_neighbouring_vacancy_that_is_not_rare_at_that_chemical_potential_eV": null}, "structure": {"cell": {"a": 4.396}, "sites": [["Ta", "4a", 0, 0, 0], ["N", "4b", 0.5, 0.5, 0.5]], "relaxed_in": "r²SCAN", "starting_structure": "a calculated one from the Materials Project"}, "ground_state": {"method": "r²SCAN", "program": "dft", "energy_above_hull_meV_per_atom": 397, "magnetic_order": "none"}, "notes_on_the_results": {"notes": ["With a vacancy of N at 2.20 Å, a check fails. The crystal itself has a lower form, into which the defect lets it relax. With the atom put back, the supercell of 54 atoms relaxes to 41 meV per atom under the crystal, or 2.20 eV in all. There N has moved furthest, by 0.30 Å, and to within 0.1 Å the space group is I4mm. So any figure below for the binding energy is only as calculated, and doesn't count as a value.", "Its heat of solution on Ta is −1.08 eV, counted from bcc Nb (space group Im-3m), so dissolving it gives off heat. That is for the growth of the host that favours the solute most, with a chemical potential, counted from the element at 0 K, of −0.60 eV for Ta, in equilibrium with solid Ta₅N₆ from the Materials Project. At saturation the heat on Ta is 0.17 eV, with chemical potentials, counted from the elements at 0 K, of −1.25 eV for Nb and −0.60 eV for Ta, in equilibrium with solid Ta₂NbN₃ from our own calculations. That heat depends on how stable solid Ta₂NbN₃ really is, for which only a predicted structure was used. The higher that is, the less dissolves there. The other elements' sites weren't calculated, and may be cheaper. The host lies 289 meV per atom above its competing phases, which set the chemical potentials. Its own atoms' are on average that much higher, and one element's may be several times that, which would shift the heats.", "Relaxing moves the nearest atoms: 6 N by 0.06 Å outwards on average. By the cell's stress and the host's bulk modulus, each atom of Nb would swell the crystal by 0.6 Å³, or 6% of a mean atom's volume. The Nb has next to no moment.", "Its binding energy with a vacancy of N at 2.20 Å is −1.70 eV, so they repel. There the Nb, which is on Ta, moves 0.22 Å towards the empty site. With other neighbours it is −0.66 eV for Ta at 3.11 Å. Each is counted from the solute and the vacancy in cells of their own, with every cell corrected for its strain. A lone vacancy takes −2.79 eV on N and −2.47 eV on Ta, in the growth for which the heat of solution is given. A kind that takes over 0.3 eV more than the cheapest is rare, and its binding doesn't count.", "With a vacancy of Ta at 3.11 Å, a check fails. The crystal itself has a lower form, into which the defect lets it relax. With the atom put back, the supercell of 54 atoms relaxes to 45 meV per atom under the crystal, or 2.43 eV in all. There Ta has moved furthest, by 0.28 Å, and to within 0.1 Å the space group is Imm2. The electrons or holes that it frees crowd the bands of so small a supercell, which can make its energy far too high. That bears on no value, but does on any figure above for that site or pair.", "The remaining notes are on the crystal's structure and ground state.", "The crystal lies 397 meV per atom above another structure of this formula, a measured one (COD 2106407) in space group P-62m."]}, "run_times": {"this_property": ["Choice of a supercell: 3 s on 16 vCPUs (Intel Xeon).", "r²SCAN single point, 4 runs: from 3 s (2 atoms, 21×21×21 k-mesh) to 43 s (54 atoms, 7×7×7 k-mesh) on 4 vCPUs, summing to 55 s.", "r²SCAN single point, 15 runs: from 12 s (53 atoms, 3×3×3 k-mesh, spin-polarised) to 2.6 min (53 atoms, 7×7×7 k-mesh) on 16 vCPUs (AMD EPYC), summing to 12 min.", "r²SCAN relaxation in a fixed cell, 10 runs (3×3×3 k-mesh): from 11 s (54 atoms, 5 steps) to 66 s (54 atoms, 8 steps) on 16 vCPUs, summing to 5.0 min.", "Together these used 4.7 vCPU-hours.", "Its runs, timed or not, include those on the perfect crystal, but not any shared ones behind its elements' energies and its competing phases."]}}